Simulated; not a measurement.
{"formula": "RbUO3Cl", "space_group": "P2_1/m", "property": "dielectric response", "method": {"name": "r²SCAN perturbation theory, at 0 K", "program": "dft", "known_error": "In our tests against measurements, in r²SCAN, electronic permittivities under 5, in transition metals' compounds, were typically 10% off (4 crystals), and static ones under 20 were 4% off (85, mostly measured at room temperature), but no tested crystal had Pa or a heavier actinide."}, "notes": ["The indices and the reflectance, at normal incidence, hold well below the gap and above the vibrations, and the polarisability is by Clausius and Mossotti's relation. A single permittivity is a mean over directions, and the single index and the reflectance follow from the mean electronic permittivity. The principal indices are listed lowest first, and the birefringence is their spread.", "Tensors have x along a and y in the plane of a and b, and a Born tensor is that of the atom at its site's listed position, with a row for each direction of the field. An element's sites are numbered in the structure's order.", "The listed frequencies are harmonic, at Γ and transverse, with each degenerate set given once. Stability away from Γ wasn't calculated.", "The values leave out spin–orbit coupling.", "The remaining notes are on the crystal's structure and ground state.", "Where empty 5f levels set the gap, that in r²SCAN can be far narrower than a hybrid functional's, and we haven't tested it against measurement.", "With spin–orbit coupling a gap in r²SCAN is usually too narrow, so it needn't be nearer the real one than the gap without."], "structure": {"cell": {"a": 7.4, "b": 4.121, "c": 8.642, "beta": 104.7}, "sites": [["Rb", "2e", 0.1429, 0.25, 0.249], ["U", "2e", 0.3813, 0.25, 0.8252], ["O", "2e", 0.1594, 0.25, 0.8821], ["O", "2e", 0.5517, 0.25, 0.0845], ["O", "2e", 0.5918, 0.25, 0.7542], ["Cl", "2e", 0.78, 0.25, 0.4196]], "relaxed_in": "r²SCAN", "starting_structure": "a measured one from the Crystallography Open Database"}, "values": {"static_permittivity": 10.1, "electronic_permittivity": 3.32, "ionic_permittivity": 6.75, "refractive_index": 1.82, "principal_refractive_indices": [1.661, 1.779, 2.01], "birefringence": 0.349, "reflectance_below_the_gap": 0.085, "electronic_polarisability_Å3_per_formula_unit": 13.3, "static_permittivity_tensor": [[5.79, 0, 0.97], [0, 15.1, 0], [0.97, 0, 9.36]], "electronic_permittivity_tensor": [[2.83, 0, 0.15], [0, 4.04, 0], [0.15, 0, 3.1]], "born_charges_e": [{"site": "Rb", "mean": 1.35, "tensor": [[1.62, 0, -0.05], [0, 1.18, 0], [-0.12, 0, 1.24]]}, {"site": "U", "mean": 5.37, "tensor": [[4.59, 0, 0.03], [0, 7.25, 0], [0.08, 0, 4.28]]}, {"site": "O1", "mean": -1.45, "tensor": [[-2.71, 0, 0.44], [0, -0.91, 0], [-0.13, 0, -0.72]]}, {"site": "O2", "mean": -2.61, "tensor": [[-0.61, 0, -0.66], [0, -4.93, 0], [-0.66, 0, -2.29]]}, {"site": "O3", "mean": -1.39, "tensor": [[-2.23, 0, 0.5], [0, -0.95, 0], [1.12, 0, -0.98]]}, {"site": "Cl", "mean": -1.27, "tensor": [[-0.66, 0, -0.27], [0, -1.64, 0], [-0.3, 0, -1.52]]}], "infrared_active_frequencies_cm-1": [47, 78, 78, 100, 106, 159, 177, 222, 246, 263, 317, 374, 479, 768, 840], "permittivity_that_each_adds": [1.02, 0.01, 0.2, 0.59, 1.5, 0.14, 0.57, 0.05, 0.14, 0.91, 0.0, 1.2, 0.24, 0.02, 0.15], "other_optical_frequencies_cm-1": [38, 63, 65, 91, 95, 106, 119, 132, 185, 193, 200, 222, 268, 270, 457, 555, 796, 832], "highest_polar_longitudinal_frequency_cm-1": 910}, "ground_state": {"method": "r²SCAN", "program": "dft", "energy_above_hull_meV_per_atom": 0, "magnetic_order": "none"}, "notes_on_the_results": {"notes": ["Of the 6.75 that the ions add to the mean permittivity, 1.50 comes from the vibration at 106 cm⁻¹ (kinetic energy 91% Cl), 1.20 from that at 374 cm⁻¹ (98% O) and 1.02 from that at 47 cm⁻¹ (62% Rb, 15% U, 12% O and 11% Cl). The polar vibrations' mean frequency, weighted by what each adds and taken over inverse squares, is 95 cm⁻¹.", "The lowest optical vibration's kinetic energy is 44% U, 31% Rb, 13% Cl and 12% O, and the highest one's 88% O and 12% U.", "The structure's symmetry forbids piezoelectricity."]}, "run_times": {"this_property": ["r²SCAN DFPT Γ-point phonons, permittivity and Born charges with their ground state (12 atoms, 72 k-points, 96-point k-mesh for the field's response in a reduced basis, 240-point k-mesh for the sum of the electric susceptibility): 6.8 min on 16 vCPUs (AMD EPYC)."]}}